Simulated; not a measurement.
{"formula": "La2RuPt3Si4", "space_group": "P-4m2", "property": "relaxed structure and formation energy", "method": {"name": "r²SCAN", "program": "dft", "known_error": "On alloys and other crystals with few anions or none in our tests, it missed measured formation enthalpies by 0.05 eV per atom and volumes by 1.5% on average. Its competing phases and elements may have used one too. Put on one zero, their energies agreed within 0.13 meV per atom in nine of ten, but about one magnetic run in fifty ended in another state."}, "notes": ["A learned potential took the relaxation's first steps, and DFT finished it. No distortion of lower symmetry was looked for, except any that an order of spins or orbitals brings, so the crystal may be unstable against one.", "The values with spin–orbit coupling rest on a further run, with no atom moved. All the others leave it out.", "The hull is built from a list of measured and predicted phases of these elements, in the same method. Most of those were relaxed by a learned potential and then loosely by DFT, which in a few left the potential's cell as it was.", "In our tests the cohesive energies of 22 transition metals missed by 0.4 eV per atom on average, and a compound carries its elements' errors in proportion.", "The states at the Fermi level are averaged over about 0.1 eV.", "A label such as Pt1 counts that element's sites, in the structure's order.", "The formation energy is relative to double hcp La, hcp Ru, fcc Pt and diamond Si.", "Our list of phases has no other structure of this formula, so none was compared."], "values": {"formation_energy_eV_per_atom": -1.153, "energy_above_hull_meV_per_atom": 0, "cohesive_energy_eV_per_atom": 6.14, "band_gap_eV": 0.0, "states_at_fermi_level_per_eV_per_atom": 0.32, "unenhanced_sommerfeld_coefficient_mJ_per_K2_per_mol_of_atoms": 0.76, "density_g_per_cm3": 9.94, "volume_Å3_per_atom": 17.98, "magnetic_order": "none", "formation_energy_with_spin_orbit_eV_per_atom": -1.149, "band_gap_with_spin_orbit_eV": 0.0, "states_at_fermi_level_with_spin_orbit_per_eV_per_atom": 0.32, "dimensions_of_bonding": 3, "is_polar": false, "nearest_neighbours_Å": {"Pt–Si": 2.45, "Ru–Si": 2.46, "La–Pt": 3.23}, "neighbours": {"La": "6 Pt (4 at 3.23 and 2 at 3.33 Å), 8 Si (4 at 3.24 and 4 at 3.26 Å) and 2 Ru at 3.33 Å [1 more Si at 3.84 Å]", "Ru": "4 Si at 2.46 Å, 4 Pt at 2.99 Å and 4 La at 3.33 Å", "Pt1": "4 Si at 2.46 Å, 4 Ru at 2.99 Å and 4 La at 3.33 Å", "Pt2": "5 Si (4 at 2.45 and 1 at 2.53 Å) and 4 La at 3.23 Å", "Si1 and Si2": "4 Pt at 2.45 Å, 4 Si at 2.99 Å and 4 La at 3.24 Å", "Si3": "2 Ru at 2.46 Å, 3 Pt (2 at 2.46 and 1 at 2.53 Å) and 4 La at 3.26 Å [1 more La at 3.84 Å]"}, "shortest_distances_of_other_pairs_Å": {"Pt–Pt": 3.88}, "lowest_mixture_of_other_formulas": [{"formula": "LaPt2Si2", "space_group": "P4/nmm", "share_of_atoms": 0.75, "formation_energy_eV_per_atom": -1.189, "structure_is_from": "the Materials Project"}, {"formula": "LaRu2Si2", "space_group": "I4/mmm", "share_of_atoms": 0.25, "formation_energy_eV_per_atom": -0.944, "structure_is_from": "the Materials Project"}], "energy_above_that_mixture_meV_per_atom": -26}, "structure": {"cell": {"a": 4.231, "c": 10.046}, "sites": [["La", "2g", 0, 0.5, 0.256], ["Ru", "1a", 0, 0, 0], ["Pt", "1b", 0.5, 0.5, 0], ["Pt", "2g", 0, 0.5, 0.6227], ["Si", "1c", 0.5, 0.5, 0.5], ["Si", "1d", 0, 0, 0.5], ["Si", "2g", 0, 0.5, 0.874]], "relaxed_in": "r²SCAN", "before_relaxation": {"source": "a calculated one from the Alexandria database", "space_group": "P-4m2", "cell": {"a": 4.249, "c": 10.053}, "sites": [["La", "2g", 0, 0.5, 0.2563], ["Ru", "1a", 0, 0, 0], ["Pt", "1b", 0.5, 0.5, 0], ["Pt", "2g", 0, 0.5, 0.6237], ["Si", "1c", 0.5, 0.5, 0.5], ["Si", "1d", 0, 0, 0.5], ["Si", "2g", 0, 0.5, 0.8732]]}}, "notes_on_the_results": {"notes": ["The relaxed crystal is itself among the listed phases, one from Alexandria.", "No lower state came from starting with parallel or opposed spins."]}, "run_times": {"relaxation_and_ground_state": ["The learned potential PET-MAD, first guess at the structure, which DFT may not use (10 atoms): 14 s on 4 vCPUs (Intel Xeon).", "r²SCAN single point, 8 runs (10 atoms): from 12 s (196 k-points, light settings) to 25 s (196 k-points, spin-polarised, light settings) on 4 vCPUs (AMD EPYC), summing to 2.4 min.", "r²SCAN single point, 3 runs (20 atoms, spin-polarised, light settings): from 18 s (98 k-points) to 33 s (128 k-points) on 16 vCPUs (AMD EPYC), summing to 70 s.", "r²SCAN relaxation (10 atoms, 200 k-points, 5 steps): 30 s on 4 vCPUs (Intel Xeon).", "r²SCAN relaxation (10 atoms, 486 k-points, 5 steps): 16 s on 16 vCPUs (AMD EPYC).", "r²SCAN single point with band energies (10 atoms, 256 k-points, bands at 126 k-points): 14 s on 16 vCPUs (AMD EPYC).", "r²SCAN single point with density of states (10 atoms, 147 k-points, 1,176-point k-mesh for the density of states): 23 s on 4 vCPUs (AMD EPYC).", "r²SCAN+SOC single point with density of states (10 atoms, 147 k-points, 1,176-point k-mesh for the density of states): 63 s on 16 vCPUs (AMD EPYC).", "Together these used 58 vCPU-minutes."]}}